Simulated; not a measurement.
{"material": "amorphous B₁O₀.₉₁N₀.₃₉ on GaN", "family": "amorphous insulators on GaN and silicon carbide", "design": {"channel": "GaN", "host": "B", "guest": null, "share": 0.5, "nitrogen": 0.3}, "what": "one periodic stack of amorphous B₁O₀.₉₁N₀.₃₉ and GaN(0001), with two interfaces", "formula": "Ga120B63H18N147O63", "method": "Quenched from the melt with the learned potential PET-MAD, and partly relaxed in r²SCAN with the channel's inner planes held. The barriers use this stack's line-up, HSE06 edges for the channel, and dielectric-dependent PBE0 edges for the vibrating glass. The channel is two mirrored halves, whose backs are capped with hydrogen and face each other across a gap.", "check_against_measurements": {"summary": "Barriers for holes were compared with 18 photoemission values from three groups, mostly of simple oxides on GaN. A change of insulator within one group's values was 0.63 eV off, against 1.03 eV for predicting no change, but among the metal oxides alone it was hardly better than predicting no change. Barriers for electrons failed the same check (1.6 eV off, no better than no change), and oxynitrides, the interface's own dipole and the other properties are unchecked.", "properties": {"barrier for holes": {"bar": "missed, with an error in a change of 0.63 eV, where 0.5 was allowed and predicting no change gives 1.03", "least_change_taken_as_resolved": "0.65 eV"}}, "failed": {"barrier for electrons": "an error in a change of 1.63 eV, against a bar of 0.50 and 1.60 for predicting no change"}}, "known_limit": "Against 12 measured cases on GaN and SiC, ten of this method's conduction edges were within about 0.8 eV, as often high as low. MgO's was about 3 eV too low, and that of an oxide of Al and Ti 1.5 eV too high. So a change in the barrier for electrons between insulators was no better than predicting none.", "caveats": ["By our own rule, a cell is partly crystallised if its cations' strongest Bragg peak is over half a perfect crystal's. Glassy ones have 0.15 to 0.4 of it, and some lie between.", "The hybrid's gaps of these glasses can miss those of real films by about 2 eV either way. Silica's is 9.9 eV against a measured 8.9 (Afanas'ev and Stesmans, 2000), and MgO's barriers on GaN are 2.3 eV for holes and 0.1 for electrons, against a measured 1.2 and 2.8 (Supardan and colleagues, 2019)."], "quench_ps": 13.8, "partly_crystallised": false, "strongest_bragg_peak_of_the_cations": 0.121, "barriers_ev": {"electrons": 3.777, "holes": 1.176}, "r2scan_gap_at_one_k_point_ev": 1.469, "largest_force_left_ev_angstrom": 0.098, "structure_from_learned_potential": {"lattice_angstrom": [[9.567, 5.524, 0.0], [-9.567, 5.524, 0.0], [0.0, 0.0, 48.812]], "sites_fractional": [["Ga", 0.0042, 0.4974, 0.5761], ["Ga", 0.1754, 0.8338, 0.5729], ["Ga", 0.9956, 0.9969, 0.5755], ["Ga", 0.1567, 0.3266, 0.5751], ["Ga", 0.3305, 0.6607, 0.5741], ["Ga", 0.3325, 0.1711, 0.5732], ["Ga", 0.5015, 0.4993, 0.5676], ["Ga", 0.6596, 0.827, 0.5755], ["Ga", 0.5065, 0.999, 0.5739], ["Ga", 0.6643, 0.33, 0.5757], ["Ga", 0.8323, 0.668, 0.5742], ["Ga", 0.8449, 0.1696, 0.5753], ["N", 0.165, 0.6629, 0.5611], ["N", 0.3408, 0.0071, 0.5614], ["N", 0.162, 0.1643, 0.562], ["N", 0.328, 0.492, 0.5608], ["N", 0.4954, 0.8271, 0.5612], ["N", 0.5039, 0.3318, 0.5596], ["N", 0.6691, 0.668, 0.5591], ["N", 0.827, 0.9941, 0.5622], ["N", 0.6753, 0.1706, 0.5624], ["N", 0.8344, 0.498, 0.564], ["N", 0.0041, 0.8335, 0.5629], ["N", 0.0024, 0.3378, 0.5596], ["Ga", 0.1659, 0.6652, 0.5215], ["Ga", 0.335, 0.0013, 0.5214], ["Ga", 0.1657, 0.1669, 0.5216], ["Ga", 0.3309, 0.4989, 0.5209], ["Ga", 0.4997, 0.8322, 0.5215], ["Ga", 0.5011, 0.332, 0.5202], ["Ga", 0.6682, 0.6684, 0.5201], ["Ga", 0.8319, 0.9993, 0.5221], ["Ga", 0.6687, 0.1678, 0.5221], ["Ga", 0.8336, 0.4991, 0.5225], ["Ga", 0.0006, 0.8337, 0.5219], ["Ga", 0.0003, 0.3342, 0.5208], ["N", 0.0, 0.5, 0.5085], ["N", 0.1667, 0.8333, 0.5085], ["N", 0.0, 0.0, 0.5085], ["N", 0.1667, 0.3333, 0.5085], ["N", 0.3333, 0.6667, 0.5085], ["N", 0.3333, 0.1667, 0.5085], ["N", 0.5, 0.5, 0.5085], ["N", 0.6667, 0.8333, 0.5085], ["N", 0.5, 0.0, 0.5085], ["N", 0.6667, 0.3333, 0.5085], ["N", 0.8333, 0.6667, 0.5085], ["N", 0.8333, 0.1667, 0.5085], ["Ga", 0.0, 0.5, 0.4684], ["Ga", 0.1667, 0.8333, 0.4684], ["Ga", 0.0, 0.0, 0.4684], ["Ga", 0.1667, 0.3333, 0.4684], ["Ga", 0.3333, 0.6667, 0.4684], ["Ga", 0.3333, 0.1667, 0.4684], ["Ga", 0.5, 0.5, 0.4684], ["Ga", 0.6667, 0.8333, 0.4684], ["Ga", 0.5, 0.0, 0.4684], ["Ga", 0.6667, 0.3333, 0.4684], ["Ga", 0.8333, 0.6667, 0.4684], ["Ga", 0.8333, 0.1667, 0.4684], ["N", 0.1667, 0.6667, 0.4553], ["N", 0.3333, 1.0, 0.4553], ["N", 0.1667, 0.1667, 0.4553], ["N", 0.3333, 0.5, 0.4553], ["N", 0.5, 0.8333, 0.4553], ["N", 0.5, 0.3333, 0.4553], ["N", 0.6667, 0.6667, 0.4553], ["N", 0.8333, 1.0, 0.4553], ["N", 0.6667, 0.1667, 0.4553], ["N", 0.8333, 0.5, 0.4553], ["N", 0.0, 0.8333, 0.4553], ["N", 1.0, 0.3333, 0.4553], ["Ga", 0.1667, 0.6667, 0.4152], ["Ga", 0.3333, 1.0, 0.4152], ["Ga", 0.1667, 0.1667, 0.4152], ["Ga", 0.3333, 0.5, 0.4152], ["Ga", 0.5, 0.8333, 0.4152], ["Ga", 0.5, 0.3333, 0.4152], ["Ga", 0.6667, 0.6667, 0.4152], ["Ga", 0.8333, 1.0, 0.4152], ["Ga", 0.6667, 0.1667, 0.4152], ["Ga", 0.8333, 0.5, 0.4152], ["Ga", 0.0, 0.8333, 0.4152], ["Ga", 1.0, 0.3333, 0.4152], ["N", 0.0, 0.5, 0.4021], ["N", 0.1667, 0.8333, 0.4021], ["N", 0.0, 0.0, 0.4021], ["N", 0.1667, 0.3333, 0.4021], ["N", 0.3333, 0.6667, 0.4021], ["N", 0.3333, 0.1667, 0.4021], ["N", 0.5, 0.5, 0.4021], ["N", 0.6667, 0.8333, 0.4021], ["N", 0.5, 0.0, 0.4021], ["N", 0.6667, 0.3333, 0.4021], ["N", 0.8333, 0.6667, 0.4021], ["N", 0.8333, 0.1667, 0.4021], ["Ga", 0.0, 0.5, 0.362], ["Ga", 0.1667, 0.8333, 0.362], ["Ga", 0.0, 0.0, 0.362], ["Ga", 0.1667, 0.3333, 0.362], ["Ga", 0.3333, 0.6667, 0.362], ["Ga", 0.3333, 0.1667, 0.362], ["Ga", 0.5, 0.5, 0.362], ["Ga", 0.6667, 0.8333, 0.362], ["Ga", 0.5, 0.0, 0.362], ["Ga", 0.6667, 0.3333, 0.362], ["Ga", 0.8333, 0.6667, 0.362], ["Ga", 0.8333, 0.1667, 0.362], ["N", 0.1667, 0.6667, 0.3489], ["N", 0.3333, 1.0, 0.3489], ["N", 0.1667, 0.1667, 0.3489], ["N", 0.3333, 0.5, 0.3489], ["N", 0.5, 0.8333, 0.3489], ["N", 0.5, 0.3333, 0.3489], ["N", 0.6667, 0.6667, 0.3489], ["N", 0.8333, 1.0, 0.3489], ["N", 0.6667, 0.1667, 0.3489], ["N", 0.8333, 0.5, 0.3489], ["N", 0.0, 0.8333, 0.3489], ["N", 1.0, 0.3333, 0.3489], ["H", 0.3333, 1.0, 0.328], ["H", 0.1667, 0.1667, 0.328], ["H", 0.3333, 0.5, 0.328], ["H", 0.5, 0.8333, 0.328], ["H", 0.6667, 0.6667, 0.328], ["H", 0.6667, 0.1667, 0.328], ["H", 0.8333, 0.5, 0.328], ["H", 0.0, 0.8333, 0.328], ["H", 1.0, 0.3333, 0.328], ["Ga", 0.9842, 0.4898, 0.9995], ["Ga", 0.1651, 0.8413, 0.9981], ["Ga", 0.9912, 0.9914, 0.0023], ["Ga", 0.1562, 0.3191, 0.9952], ["Ga", 0.3317, 0.6619, 0.0045], ["Ga", 0.3398, 0.165, 0.0034], ["Ga", 0.52, 0.5018, 0.9988], ["Ga", 0.6658, 0.8333, 0.0023], ["Ga", 0.5006, 0.9996, 0.9983], ["Ga", 0.6904, 0.3566, 0.9965], ["Ga", 0.8142, 0.6527, 0.001], ["Ga", 0.8333, 0.1691, 0.0007], ["N", 0.1621, 0.6652, 0.0087], ["N", 0.3336, 0.9948, 0.0135], ["N", 0.1656, 0.1599, 0.0118], ["N", 0.3345, 0.4913, 0.0078], ["N", 0.4963, 0.8314, 0.0132], ["N", 0.5042, 0.33, 0.0131], ["N", 0.6623, 0.671, 0.0163], ["N", 0.8316, 0.0004, 0.0146], ["N", 0.6645, 0.1691, 0.0112], ["N", 0.8381, 0.5084, 0.0171], ["N", 0.9912, 0.8233, 0.0128], ["N", 0.0052, 0.3337, 0.013], ["Ga", 0.1636, 0.6662, 0.0526], ["Ga", 0.3338, 0.9987, 0.0534], ["Ga", 0.1663, 0.1663, 0.0529], ["Ga", 0.3338, 0.4966, 0.0524], ["Ga", 0.5011, 0.8349, 0.0537], ["Ga", 0.5025, 0.3336, 0.053], ["Ga", 0.6669, 0.6672, 0.0546], ["Ga", 0.8331, 0.0003, 0.054], ["Ga", 0.6662, 0.1682, 0.0519], ["Ga", 0.8329, 0.5003, 0.0548], ["Ga", 0.9979, 0.8305, 0.053], ["Ga", 0.0008, 0.3333, 0.0527], ["N", 0.0, 0.5, 0.0663], ["N", 0.1667, 0.8333, 0.0663], ["N", 0.0, 0.0, 0.0663], ["N", 0.1667, 0.3333, 0.0663], ["N", 0.3333, 0.6667, 0.0663], ["N", 0.3333, 0.1667, 0.0663], ["N", 0.5, 0.5, 0.0663], ["N", 0.6667, 0.8333, 0.0663], ["N", 0.5, 0.0, 0.0663], ["N", 0.6667, 0.3333, 0.0663], ["N", 0.8333, 0.6667, 0.0663], ["N", 0.8333, 0.1667, 0.0663], ["Ga", 0.0, 0.5, 0.1064], ["Ga", 0.1667, 0.8333, 0.1064], ["Ga", 0.0, 0.0, 0.1064], ["Ga", 0.1667, 0.3333, 0.1064], ["Ga", 0.3333, 0.6667, 0.1064], ["Ga", 0.3333, 0.1667, 0.1064], ["Ga", 0.5, 0.5, 0.1064], ["Ga", 0.6667, 0.8333, 0.1064], ["Ga", 0.5, 0.0, 0.1064], ["Ga", 0.6667, 0.3333, 0.1064], ["Ga", 0.8333, 0.6667, 0.1064], ["Ga", 0.8333, 0.1667, 0.1064], ["N", 0.1667, 0.6667, 0.1195], ["N", 0.3333, 1.0, 0.1195], ["N", 0.1667, 0.1667, 0.1195], ["N", 0.3333, 0.5, 0.1195], ["N", 0.5, 0.8333, 0.1195], ["N", 0.5, 0.3333, 0.1195], ["N", 0.6667, 0.6667, 0.1195], ["N", 0.8333, 1.0, 0.1195], ["N", 0.6667, 0.1667, 0.1195], ["N", 0.8333, 0.5, 0.1195], ["N", 0.0, 0.8333, 0.1195], ["N", 1.0, 0.3333, 0.1195], ["Ga", 0.1667, 0.6667, 0.1596], ["Ga", 0.3333, 1.0, 0.1596], ["Ga", 0.1667, 0.1667, 0.1596], ["Ga", 0.3333, 0.5, 0.1596], ["Ga", 0.5, 0.8333, 0.1596], ["Ga", 0.5, 0.3333, 0.1596], ["Ga", 0.6667, 0.6667, 0.1596], ["Ga", 0.8333, 1.0, 0.1596], ["Ga", 0.6667, 0.1667, 0.1596], ["Ga", 0.8333, 0.5, 0.1596], ["Ga", 0.0, 0.8333, 0.1596], ["Ga", 1.0, 0.3333, 0.1596], ["N", 0.0, 0.5, 0.1727], ["N", 0.1667, 0.8333, 0.1727], ["N", 0.0, 0.0, 0.1727], ["N", 0.1667, 0.3333, 0.1727], ["N", 0.3333, 0.6667, 0.1727], ["N", 0.3333, 0.1667, 0.1727], ["N", 0.5, 0.5, 0.1727], ["N", 0.6667, 0.8333, 0.1727], ["N", 0.5, 0.0, 0.1727], ["N", 0.6667, 0.3333, 0.1727], ["N", 0.8333, 0.6667, 0.1727], ["N", 0.8333, 0.1667, 0.1727], ["Ga", 0.0, 0.5, 0.2128], ["Ga", 0.1667, 0.8333, 0.2128], ["Ga", 0.0, 0.0, 0.2128], ["Ga", 0.1667, 0.3333, 0.2128], ["Ga", 0.3333, 0.6667, 0.2128], ["Ga", 0.3333, 0.1667, 0.2128], ["Ga", 0.5, 0.5, 0.2128], ["Ga", 0.6667, 0.8333, 0.2128], ["Ga", 0.5, 0.0, 0.2128], ["Ga", 0.6667, 0.3333, 0.2128], ["Ga", 0.8333, 0.6667, 0.2128], ["Ga", 0.8333, 0.1667, 0.2128], ["N", 0.1667, 0.6667, 0.2259], ["N", 0.3333, 1.0, 0.2259], ["N", 0.1667, 0.1667, 0.2259], ["N", 0.3333, 0.5, 0.2259], ["N", 0.5, 0.8333, 0.2259], ["N", 0.5, 0.3333, 0.2259], ["N", 0.6667, 0.6667, 0.2259], ["N", 0.8333, 1.0, 0.2259], ["N", 0.6667, 0.1667, 0.2259], ["N", 0.8333, 0.5, 0.2259], ["N", 0.0, 0.8333, 0.2259], ["N", 1.0, 0.3333, 0.2259], ["H", 0.3333, 1.0, 0.2468], ["H", 0.1667, 0.1667, 0.2468], ["H", 0.3333, 0.5, 0.2468], ["H", 0.5, 0.8333, 0.2468], ["H", 0.6667, 0.6667, 0.2468], ["H", 0.6667, 0.1667, 0.2468], ["H", 0.8333, 0.5, 0.2468], ["H", 0.0, 0.8333, 0.2468], ["H", 1.0, 0.3333, 0.2468], ["O", 0.1819, 0.5881, 0.7922], ["O", 0.2493, 0.8401, 0.6073], ["O", 0.3504, 0.1569, 0.8168], ["N", 0.6715, 0.5273, 0.9736], ["B", 0.6309, 0.12, 0.8091], ["B", 0.3898, 0.3662, 0.6145], ["O", 0.1592, 0.9156, 0.6427], ["O", 0.7948, 0.7721, 0.6896], ["N", 0.3013, 0.4257, 0.7522], ["N", 0.5449, 0.959, 0.913], ["B", 0.2064, 0.6965, 0.7294], ["O", 0.2631, 0.425, 0.8294], ["O", 0.6336, 0.1618, 0.7074], ["N", 0.9077, 0.0219, 0.7879], ["N", 0.0993, 0.2527, 0.958], ["N", 0.1468, 0.9168, 0.9627], ["N", 0.8846, 0.3425, 0.92], ["B", 0.2273, 0.1442, 0.8099], ["B", 0.0607, 0.5812, 0.6339], ["B", 0.7668, 0.1842, 0.7095], ["N", 0.7762, 0.6461, 0.6122], ["B", 0.7488, 0.6039, 0.8273], ["O", 0.9732, 0.9971, 0.6125], ["O", 0.9239, 0.911, 0.9635], ["O", 0.7718, 0.1779, 0.8102], ["N", 0.9861, 0.7333, 0.6733], ["B", 0.0028, 0.8485, 0.9545], ["B", 0.5204, 0.8571, 0.6726], ["B", 0.9004, 0.2963, 0.8114], ["B", 0.7934, 0.9475, 0.8076], ["O", 0.8329, 0.1504, 0.6899], ["N", 0.525, 0.6595, 0.7505], ["B", 0.2725, 0.936, 0.6265], ["O", 0.6645, 0.2559, 0.6632], ["O", 0.5552, 0.3876, 0.6527], ["B", 0.8677, 0.3701, 0.9451], ["B", 0.9653, 0.2555, 0.7376], ["B", 0.2254, 0.053, 0.9523], ["O", 0.9215, 0.7016, 0.8953], ["B", 0.281, 0.6959, 0.8082], ["B", 0.4285, 0.7075, 0.7422], ["O", 0.5225, 0.3571, 0.9409], ["O", 0.628, 0.8468, 0.6844], ["O", 0.3563, 0.4031, 0.8729], ["O", 0.4825, 0.9551, 0.9616], ["O", 0.7958, 0.4718, 0.6418], ["N", 0.197, 0.812, 0.7442], ["N", 0.0227, 0.4706, 0.6151], ["O", 0.5446, 0.9799, 0.8151], ["N", 0.8182, 0.6522, 0.8491], ["B", 0.9773, 0.3309, 0.6258], ["B", 0.876, 0.021, 0.7588], ["B", 0.1732, 0.2349, 0.9348], ["O", 0.4172, 0.7409, 0.8019], ["N", 0.992, 0.3131, 0.8336], ["B", 0.4614, 0.187, 0.6198], ["O", 0.9984, 0.6725, 0.6269], ["O", 0.3765, 0.3803, 0.6785], ["B", 0.0511, 0.0987, 0.797], ["B", 0.5318, 0.4727, 0.8062], ["O", 0.3787, 0.7685, 0.6783], ["B", 0.66, 0.353, 0.6449], ["O", 0.8535, 0.2155, 0.8778], ["N", 0.3249, 0.5495, 0.6565], ["O", 0.5796, 0.994, 0.6078], ["O", 0.7996, 0.8783, 0.923], ["B", 0.2152, 0.4721, 0.7402], ["B", 0.7768, 0.9479, 0.8613], ["O", 0.5208, 0.8517, 0.7429], ["B", 0.4477, 0.5199, 0.7605], ["O", 0.3607, 0.1459, 0.9631], ["N", 0.3509, 0.0185, 0.7781], ["B", 0.9157, 0.7722, 0.694], ["O", 0.6092, 0.2806, 0.6155], ["O", 0.2417, 0.7482, 0.8295], ["N", 0.8507, 0.401, 0.9707], ["O", 0.0953, 0.0555, 0.8202], ["O", 0.8757, 0.9805, 0.8804], ["B", 0.9691, 0.2764, 0.8631], ["N", 0.4485, 0.4286, 0.7823], ["B", 0.3066, 0.5254, 0.6271], ["B", 0.5906, 0.9332, 0.8915], ["B", 0.886, 0.2336, 0.9066], ["O", 0.5192, 0.492, 0.6083], ["O", 0.7628, 0.9062, 0.7473], ["B", 0.2833, 0.6491, 0.665], ["O", 0.0039, 0.5957, 0.8177], ["O", 0.9502, 0.3096, 0.6534], ["O", 0.534, 0.1514, 0.9329], ["B", 0.54, 0.8624, 0.8061], ["B", 0.9285, 0.6932, 0.8676], ["O", 0.982, 0.8091, 0.7198], ["N", 0.9591, 0.2137, 0.6087], ["B", 0.5941, 0.2205, 0.6874], ["O", 0.8395, 0.1266, 0.9649], ["B", 0.6404, 0.6336, 0.6128], ["N", 0.1923, 0.21, 0.7875], ["O", 0.2783, 0.3916, 0.6167], ["O", 0.8173, 0.9593, 0.8347], ["O", 0.8352, 0.2401, 0.7335], ["B", 0.0487, 0.7886, 0.6472], ["O", 0.5562, 0.9636, 0.6551], ["O", 0.6594, 0.863, 0.7976], ["N", 0.2834, 0.6268, 0.7351], ["O", 0.1827, 0.1129, 0.9327], ["O", 0.7256, 0.5451, 0.9228], ["B", 0.6475, 0.4828, 0.9458], ["B", 0.4217, 0.119, 0.7987], ["B", 0.1366, 0.3686, 0.842], ["O", 0.6196, 0.7419, 0.6102], ["O", 0.0635, 0.7349, 0.8581], ["B", 0.9478, 0.0925, 0.6243], ["B", 0.7879, 0.8692, 0.951], ["B", 0.0806, 0.7729, 0.725], ["O", 0.9708, 0.1374, 0.7443], ["N", 0.1, 0.6722, 0.7092], ["B", 0.0746, 0.6713, 0.6809], ["N", 0.4165, 0.051, 0.6305], ["B", 0.1012, 0.6957, 0.8354], ["B", 0.6237, 0.815, 0.7499], ["B", 0.4743, 0.3377, 0.6756], ["O", 0.4874, 0.4499, 0.8328], ["O", 0.6381, 0.9077, 0.8685], ["N", 0.1404, 0.6299, 0.6594], ["N", 0.9238, 0.1368, 0.9193], ["O", 0.6777, 0.5583, 0.8043], ["B", 0.9541, 0.1753, 0.9492], ["B", 0.2956, 0.3371, 0.775], ["O", 0.4875, 0.249, 0.6929], ["N", 0.1164, 0.3364, 0.8708], ["B", 0.3695, 0.4269, 0.8455], ["O", 0.3163, 0.6262, 0.611], ["O", 0.9091, 0.0773, 0.6516], ["O", 0.2299, 0.3289, 0.9142], ["B", 0.42, 0.5164, 0.6719], ["O", 0.5577, 0.6091, 0.6784], ["B", 0.8392, 0.5879, 0.6277], ["B", 0.6601, 0.7431, 0.6841], ["B", 0.4787, 0.2215, 0.9447], ["B", 0.8564, 0.6549, 0.9195], ["B", 0.5193, 0.017, 0.9368], ["B", 0.8678, 0.9997, 0.9082], ["B", 0.278, 0.9183, 0.7621], ["B", 0.895, 0.1786, 0.665], ["O", 0.0773, 0.3867, 0.734], ["B", 0.2311, 0.3533, 0.8871], ["O", 0.9359, 0.7233, 0.9425], ["N", 0.3627, 0.2281, 0.6111], ["O", 0.6712, 0.8167, 0.9648], ["O", 0.5655, 0.1914, 0.8024], ["B", 0.5206, 0.0019, 0.6312], ["O", 0.9473, 0.396, 0.791], ["B", 0.0444, 0.5275, 0.7999]]}, "structure_after_r2scan": {"lattice_angstrom": [[9.567, 5.524, 0.0], [-9.567, 5.524, 0.0], [0.0, 0.0, 48.812]], "sites_fractional": [["Ga", 0.0041, 0.5005, 0.5768], ["Ga", 0.1762, 0.8358, 0.5734], ["Ga", 0.9961, 0.9975, 0.5754], ["Ga", 0.149, 0.3232, 0.5763], ["Ga", 0.3301, 0.661, 0.5754], ["Ga", 0.3315, 0.1736, 0.5736], ["Ga", 0.5004, 0.5004, 0.5684], ["Ga", 0.659, 0.8293, 0.5757], ["Ga", 0.5059, 0.0005, 0.5745], ["Ga", 0.6632, 0.3318, 0.5761], ["Ga", 0.8319, 0.6704, 0.5747], ["Ga", 0.8442, 0.1716, 0.5756], ["N", 0.1662, 0.665, 0.5616], ["N", 0.3408, 0.0094, 0.5616], ["N", 0.1608, 0.1656, 0.5619], ["N", 0.3252, 0.4911, 0.5617], ["N", 0.4944, 0.828, 0.5615], ["N", 0.5037, 0.3338, 0.5596], ["N", 0.6681, 0.6694, 0.5593], ["N", 0.8274, 0.9964, 0.5625], ["N", 0.6748, 0.1723, 0.5625], ["N", 0.8336, 0.5002, 0.5642], ["N", 0.0044, 0.8344, 0.5629], ["N", 0.9999, 0.3401, 0.5597], ["Ga", 0.1661, 0.6653, 0.5218], ["Ga", 0.3351, 0.0017, 0.5216], ["Ga", 0.1657, 0.1673, 0.5218], ["Ga", 0.3301, 0.4986, 0.5216], ["Ga", 0.4992, 0.8321, 0.5218], ["Ga", 0.5012, 0.3325, 0.5205], ["Ga", 0.668, 0.6684, 0.5204], ["Ga", 0.8318, 0.9995, 0.5222], ["Ga", 0.6687, 0.1682, 0.5223], ["Ga", 0.8336, 0.4993, 0.5228], ["Ga", 0.0007, 0.8338, 0.5221], ["Ga", 0.0003, 0.3347, 0.521], ["N", 0.0, 0.5, 0.5085], ["N", 0.1667, 0.8333, 0.5085], ["N", 0.0, 0.0, 0.5085], ["N", 0.1667, 0.3333, 0.5085], ["N", 0.3333, 0.6667, 0.5085], ["N", 0.3333, 0.1667, 0.5085], ["N", 0.5, 0.5, 0.5085], ["N", 0.6667, 0.8333, 0.5085], ["N", 0.5, 0.0, 0.5085], ["N", 0.6667, 0.3333, 0.5085], ["N", 0.8333, 0.6667, 0.5085], ["N", 0.8333, 0.1667, 0.5085], ["Ga", 0.0, 0.5, 0.4684], ["Ga", 0.1667, 0.8333, 0.4684], ["Ga", 0.0, 0.0, 0.4684], ["Ga", 0.1667, 0.3333, 0.4684], ["Ga", 0.3333, 0.6667, 0.4684], ["Ga", 0.3333, 0.1667, 0.4684], ["Ga", 0.5, 0.5, 0.4684], ["Ga", 0.6667, 0.8333, 0.4684], ["Ga", 0.5, 0.0, 0.4684], ["Ga", 0.6667, 0.3333, 0.4684], ["Ga", 0.8333, 0.6667, 0.4684], ["Ga", 0.8333, 0.1667, 0.4684], ["N", 0.1667, 0.6667, 0.4553], ["N", 0.3333, 1.0, 0.4553], ["N", 0.1667, 0.1667, 0.4553], ["N", 0.3333, 0.5, 0.4553], ["N", 0.5, 0.8333, 0.4553], ["N", 0.5, 0.3333, 0.4553], ["N", 0.6667, 0.6667, 0.4553], ["N", 0.8333, 1.0, 0.4553], ["N", 0.6667, 0.1667, 0.4553], ["N", 0.8333, 0.5, 0.4553], ["N", 0.0, 0.8333, 0.4553], ["N", 1.0, 0.3333, 0.4553], ["Ga", 0.1667, 0.6667, 0.4152], ["Ga", 0.3333, 1.0, 0.4152], ["Ga", 0.1667, 0.1667, 0.4152], ["Ga", 0.3333, 0.5, 0.4152], ["Ga", 0.5, 0.8333, 0.4152], ["Ga", 0.5, 0.3333, 0.4152], ["Ga", 0.6667, 0.6667, 0.4152], ["Ga", 0.8333, 1.0, 0.4152], ["Ga", 0.6667, 0.1667, 0.4152], ["Ga", 0.8333, 0.5, 0.4152], ["Ga", 0.0, 0.8333, 0.4152], ["Ga", 1.0, 0.3333, 0.4152], ["N", 0.0, 0.5, 0.4021], ["N", 0.1667, 0.8333, 0.4021], ["N", 0.0, 0.0, 0.4021], ["N", 0.1667, 0.3333, 0.4021], ["N", 0.3333, 0.6667, 0.4021], ["N", 0.3333, 0.1667, 0.4021], ["N", 0.5, 0.5, 0.4021], ["N", 0.6667, 0.8333, 0.4021], ["N", 0.5, 0.0, 0.4021], ["N", 0.6667, 0.3333, 0.4021], ["N", 0.8333, 0.6667, 0.4021], ["N", 0.8333, 0.1667, 0.4021], ["Ga", 0.0, 0.5, 0.362], ["Ga", 0.1667, 0.8333, 0.362], ["Ga", 0.0, 0.0, 0.362], ["Ga", 0.1667, 0.3333, 0.362], ["Ga", 0.3333, 0.6667, 0.362], ["Ga", 0.3333, 0.1667, 0.362], ["Ga", 0.5, 0.5, 0.362], ["Ga", 0.6667, 0.8333, 0.362], ["Ga", 0.5, 0.0, 0.362], ["Ga", 0.6667, 0.3333, 0.362], ["Ga", 0.8333, 0.6667, 0.362], ["Ga", 0.8333, 0.1667, 0.362], ["N", 0.1667, 0.6667, 0.3489], ["N", 0.3333, 1.0, 0.3489], ["N", 0.1667, 0.1667, 0.3489], ["N", 0.3333, 0.5, 0.3489], ["N", 0.5, 0.8333, 0.3489], ["N", 0.5, 0.3333, 0.3489], ["N", 0.6667, 0.6667, 0.3489], ["N", 0.8333, 1.0, 0.3489], ["N", 0.6667, 0.1667, 0.3489], ["N", 0.8333, 0.5, 0.3489], ["N", 0.0, 0.8333, 0.3489], ["N", 1.0, 0.3333, 0.3489], ["H", 0.3333, 1.0, 0.328], ["H", 0.1667, 0.1667, 0.328], ["H", 0.3333, 0.5, 0.328], ["H", 0.5, 0.8333, 0.328], ["H", 0.6667, 0.6667, 0.328], ["H", 0.6667, 0.1667, 0.328], ["H", 0.8333, 0.5, 0.328], ["H", 0.0, 0.8333, 0.328], ["H", 1.0, 0.3333, 0.328], ["Ga", 0.9858, 0.4922, 0.9997], ["Ga", 0.1667, 0.845, 0.9978], ["Ga", 0.9924, 0.9953, 0.0023], ["Ga", 0.1589, 0.3231, 0.9955], ["Ga", 0.3341, 0.6656, 0.0041], ["Ga", 0.3401, 0.1672, 0.0032], ["Ga", 0.5218, 0.5041, 0.999], ["Ga", 0.6676, 0.8358, 0.0023], ["Ga", 0.503, 0.0035, 0.9984], ["Ga", 0.6922, 0.3595, 0.9963], ["Ga", 0.8153, 0.6551, 0.0004], ["Ga", 0.835, 0.172, 0.0005], ["N", 0.1642, 0.6684, 0.0089], ["N", 0.335, 0.9975, 0.0134], ["N", 0.1669, 0.1626, 0.0122], ["N", 0.3366, 0.4949, 0.0084], ["N", 0.4984, 0.8347, 0.0132], ["N", 0.5049, 0.3315, 0.0132], ["N", 0.6637, 0.6734, 0.0164], ["N", 0.8327, 0.0031, 0.0149], ["N", 0.667, 0.1721, 0.0115], ["N", 0.839, 0.5107, 0.0171], ["N", 0.9927, 0.8263, 0.0127], ["N", 0.0069, 0.3362, 0.0132], ["Ga", 0.1636, 0.6666, 0.0524], ["Ga", 0.3339, 0.999, 0.0532], ["Ga", 0.1664, 0.1666, 0.0528], ["Ga", 0.334, 0.4969, 0.0521], ["Ga", 0.5014, 0.8353, 0.0535], ["Ga", 0.5026, 0.3337, 0.0529], ["Ga", 0.6671, 0.6674, 0.0546], ["Ga", 0.8332, 0.0007, 0.0539], ["Ga", 0.6667, 0.1686, 0.0518], ["Ga", 0.8327, 0.5005, 0.0547], ["Ga", 0.9977, 0.8305, 0.0527], ["Ga", 0.001, 0.3335, 0.0527], ["N", 0.0, 0.5, 0.0663], ["N", 0.1667, 0.8333, 0.0663], ["N", 0.0, 0.0, 0.0663], ["N", 0.1667, 0.3333, 0.0663], ["N", 0.3333, 0.6667, 0.0663], ["N", 0.3333, 0.1667, 0.0663], ["N", 0.5, 0.5, 0.0663], ["N", 0.6667, 0.8333, 0.0663], ["N", 0.5, 0.0, 0.0663], ["N", 0.6667, 0.3333, 0.0663], ["N", 0.8333, 0.6667, 0.0663], ["N", 0.8333, 0.1667, 0.0663], ["Ga", 0.0, 0.5, 0.1064], ["Ga", 0.1667, 0.8333, 0.1064], ["Ga", 0.0, 0.0, 0.1064], ["Ga", 0.1667, 0.3333, 0.1064], ["Ga", 0.3333, 0.6667, 0.1064], ["Ga", 0.3333, 0.1667, 0.1064], ["Ga", 0.5, 0.5, 0.1064], ["Ga", 0.6667, 0.8333, 0.1064], ["Ga", 0.5, 0.0, 0.1064], ["Ga", 0.6667, 0.3333, 0.1064], ["Ga", 0.8333, 0.6667, 0.1064], ["Ga", 0.8333, 0.1667, 0.1064], ["N", 0.1667, 0.6667, 0.1195], ["N", 0.3333, 1.0, 0.1195], ["N", 0.1667, 0.1667, 0.1195], ["N", 0.3333, 0.5, 0.1195], ["N", 0.5, 0.8333, 0.1195], ["N", 0.5, 0.3333, 0.1195], ["N", 0.6667, 0.6667, 0.1195], ["N", 0.8333, 1.0, 0.1195], ["N", 0.6667, 0.1667, 0.1195], ["N", 0.8333, 0.5, 0.1195], ["N", 0.0, 0.8333, 0.1195], ["N", 1.0, 0.3333, 0.1195], ["Ga", 0.1667, 0.6667, 0.1596], ["Ga", 0.3333, 1.0, 0.1596], ["Ga", 0.1667, 0.1667, 0.1596], ["Ga", 0.3333, 0.5, 0.1596], ["Ga", 0.5, 0.8333, 0.1596], ["Ga", 0.5, 0.3333, 0.1596], ["Ga", 0.6667, 0.6667, 0.1596], ["Ga", 0.8333, 1.0, 0.1596], ["Ga", 0.6667, 0.1667, 0.1596], ["Ga", 0.8333, 0.5, 0.1596], ["Ga", 0.0, 0.8333, 0.1596], ["Ga", 1.0, 0.3333, 0.1596], ["N", 0.0, 0.5, 0.1727], ["N", 0.1667, 0.8333, 0.1727], ["N", 0.0, 0.0, 0.1727], ["N", 0.1667, 0.3333, 0.1727], ["N", 0.3333, 0.6667, 0.1727], ["N", 0.3333, 0.1667, 0.1727], ["N", 0.5, 0.5, 0.1727], ["N", 0.6667, 0.8333, 0.1727], ["N", 0.5, 0.0, 0.1727], ["N", 0.6667, 0.3333, 0.1727], ["N", 0.8333, 0.6667, 0.1727], ["N", 0.8333, 0.1667, 0.1727], ["Ga", 0.0, 0.5, 0.2128], ["Ga", 0.1667, 0.8333, 0.2128], ["Ga", 0.0, 0.0, 0.2128], ["Ga", 0.1667, 0.3333, 0.2128], ["Ga", 0.3333, 0.6667, 0.2128], ["Ga", 0.3333, 0.1667, 0.2128], ["Ga", 0.5, 0.5, 0.2128], ["Ga", 0.6667, 0.8333, 0.2128], ["Ga", 0.5, 0.0, 0.2128], ["Ga", 0.6667, 0.3333, 0.2128], ["Ga", 0.8333, 0.6667, 0.2128], ["Ga", 0.8333, 0.1667, 0.2128], ["N", 0.1667, 0.6667, 0.2259], ["N", 0.3333, 1.0, 0.2259], ["N", 0.1667, 0.1667, 0.2259], ["N", 0.3333, 0.5, 0.2259], ["N", 0.5, 0.8333, 0.2259], ["N", 0.5, 0.3333, 0.2259], ["N", 0.6667, 0.6667, 0.2259], ["N", 0.8333, 1.0, 0.2259], ["N", 0.6667, 0.1667, 0.2259], ["N", 0.8333, 0.5, 0.2259], ["N", 0.0, 0.8333, 0.2259], ["N", 1.0, 0.3333, 0.2259], ["H", 0.3333, 1.0, 0.2468], ["H", 0.1667, 0.1667, 0.2468], ["H", 0.3333, 0.5, 0.2468], ["H", 0.5, 0.8333, 0.2468], ["H", 0.6667, 0.6667, 0.2468], ["H", 0.6667, 0.1667, 0.2468], ["H", 0.8333, 0.5, 0.2468], ["H", 0.0, 0.8333, 0.2468], ["H", 1.0, 0.3333, 0.2468], ["O", 0.2001, 0.6341, 0.7946], ["O", 0.2474, 0.8446, 0.6079], ["O", 0.372, 0.2064, 0.8153], ["N", 0.6718, 0.5294, 0.974], ["B", 0.6467, 0.1684, 0.8091], ["B", 0.3935, 0.3728, 0.6159], ["O", 0.1602, 0.9227, 0.6434], ["O", 0.7864, 0.7771, 0.6907], ["N", 0.3188, 0.4799, 0.7536], ["N", 0.5585, 0.9828, 0.9135], ["B", 0.2205, 0.743, 0.7294], ["O", 0.2846, 0.4746, 0.8321], ["O", 0.6372, 0.1723, 0.7074], ["N", 0.9252, 0.0745, 0.7884], ["N", 0.1074, 0.2638, 0.9582], ["N", 0.1486, 0.9244, 0.9627], ["N", 0.9125, 0.3687, 0.9203], ["B", 0.247, 0.1915, 0.8091], ["B", 0.0592, 0.5878, 0.6351], ["B", 0.7745, 0.2036, 0.7074], ["N", 0.7786, 0.6549, 0.6127], ["B", 0.769, 0.6659, 0.8287], ["O", 0.9808, 0.0034, 0.6125], ["O", 0.9292, 0.9242, 0.9643], ["O", 0.7863, 0.2228, 0.8128], ["N", 0.98, 0.744, 0.6734], ["B", 0.0043, 0.8578, 0.9551], ["B", 0.5174, 0.8662, 0.6732], ["B", 0.9185, 0.336, 0.8129], ["B", 0.8123, 0.9979, 0.8081], ["O", 0.8282, 0.1495, 0.6889], ["N", 0.5433, 0.7144, 0.7516], ["B", 0.2719, 0.9416, 0.6271], ["O", 0.6616, 0.2623, 0.6633], ["O", 0.5505, 0.3926, 0.6528], ["B", 0.8817, 0.3854, 0.9451], ["B", 0.984, 0.3083, 0.7357], ["B", 0.2271, 0.0606, 0.9519], ["O", 0.9241, 0.7202, 0.8976], ["B", 0.2983, 0.7395, 0.8111], ["B", 0.4445, 0.7605, 0.7437], ["O", 0.5167, 0.3668, 0.9413], ["O", 0.6195, 0.8512, 0.6861], ["O", 0.3749, 0.4374, 0.8746], ["O", 0.488, 0.9647, 0.9619], ["O", 0.7933, 0.4793, 0.6427], ["N", 0.2099, 0.8598, 0.7428], ["N", 0.0249, 0.4775, 0.616], ["O", 0.5564, 0.0296, 0.8158], ["N", 0.8356, 0.7094, 0.851], ["B", 0.9826, 0.3383, 0.626], ["B", 0.8921, 0.0766, 0.7595], ["B", 0.1799, 0.246, 0.9346], ["O", 0.4352, 0.7874, 0.805], ["N", 0.0106, 0.346, 0.8346], ["B", 0.4612, 0.1916, 0.62], ["O", 0.9976, 0.6781, 0.6277], ["O", 0.3706, 0.3826, 0.6788], ["B", 0.0698, 0.1484, 0.7972], ["B", 0.5509, 0.5305, 0.8078], ["O", 0.3745, 0.7834, 0.6782], ["B", 0.6577, 0.3596, 0.6451], ["O", 0.8698, 0.2379, 0.8782], ["N", 0.3229, 0.5592, 0.6586], ["O", 0.5821, 0.0009, 0.6081], ["O", 0.8076, 0.8977, 0.9237], ["B", 0.2328, 0.5244, 0.741], ["B", 0.7919, 0.9806, 0.8612], ["O", 0.5335, 0.9052, 0.7449], ["B", 0.4652, 0.5753, 0.7621], ["O", 0.3618, 0.1525, 0.9631], ["N", 0.3676, 0.0685, 0.7764], ["B", 0.9134, 0.7886, 0.6941], ["O", 0.6096, 0.2866, 0.6156], ["O", 0.2568, 0.7864, 0.8331], ["N", 0.8544, 0.4058, 0.9709], ["O", 0.1153, 0.0981, 0.8192], ["O", 0.8833, 0.9965, 0.8809], ["B", 0.9857, 0.2971, 0.8631], ["N", 0.4662, 0.4854, 0.7841], ["B", 0.3087, 0.5321, 0.6294], ["B", 0.6039, 0.9644, 0.891], ["B", 0.9059, 0.2559, 0.9065], ["O", 0.5228, 0.4969, 0.6082], ["O", 0.7767, 0.9651, 0.748], ["B", 0.2801, 0.6599, 0.6662], ["O", 0.0194, 0.6283, 0.8217], ["O", 0.9485, 0.312, 0.6533], ["O", 0.5522, 0.1731, 0.9362], ["B", 0.556, 0.9127, 0.8076], ["B", 0.9401, 0.7307, 0.8696], ["O", 0.9861, 0.84, 0.7188], ["N", 0.9735, 0.2239, 0.6085], ["B", 0.5919, 0.2264, 0.6876], ["O", 0.8465, 0.1331, 0.9649], ["B", 0.6417, 0.6395, 0.613], ["N", 0.2105, 0.2633, 0.7883], ["O", 0.286, 0.3999, 0.6201], ["O", 0.8401, 0.0038, 0.8351], ["O", 0.8577, 0.2909, 0.7274], ["B", 0.0462, 0.7968, 0.6476], ["O", 0.5593, 0.9722, 0.6554], ["O", 0.6765, 0.9164, 0.7989], ["N", 0.3004, 0.6782, 0.7363], ["O", 0.1849, 0.1209, 0.9326], ["O", 0.7274, 0.5496, 0.9233], ["B", 0.6463, 0.4888, 0.9459], ["B", 0.4415, 0.1694, 0.7966], ["B", 0.1549, 0.4009, 0.8432], ["O", 0.619, 0.7462, 0.6103], ["O", 0.0759, 0.7703, 0.8615], ["B", 0.9575, 0.0999, 0.6243], ["B", 0.7936, 0.8843, 0.9513], ["B", 0.0902, 0.8121, 0.7241], ["O", 0.9878, 0.1935, 0.7453], ["N", 0.1093, 0.7073, 0.7098], ["B", 0.0737, 0.6879, 0.6818], ["N", 0.4169, 0.0562, 0.6305], ["B", 0.1161, 0.7313, 0.8388], ["B", 0.6384, 0.87, 0.7508], ["B", 0.4683, 0.3406, 0.6756], ["O", 0.5093, 0.4997, 0.8346], ["O", 0.6535, 0.944, 0.8678], ["N", 0.136, 0.6375, 0.6608], ["N", 0.9362, 0.1551, 0.9194], ["O", 0.696, 0.6237, 0.8058], ["B", 0.9624, 0.1883, 0.9493], ["B", 0.3136, 0.3919, 0.7762], ["O", 0.483, 0.2519, 0.693], ["N", 0.1307, 0.3478, 0.8708], ["B", 0.3899, 0.4709, 0.8475], ["O", 0.3184, 0.631, 0.6124], ["O", 0.9147, 0.0825, 0.6512], ["O", 0.2424, 0.3421, 0.9147], ["B", 0.4131, 0.521, 0.6743], ["O", 0.5469, 0.6109, 0.6835], ["B", 0.8395, 0.5952, 0.6283], ["B", 0.6512, 0.7471, 0.6867], ["B", 0.4818, 0.2335, 0.9455], ["B", 0.8569, 0.6645, 0.9209], ["B", 0.532, 0.035, 0.9378], ["B", 0.8775, 0.0174, 0.9084], ["B", 0.2916, 0.9694, 0.7603], ["B", 0.8954, 0.1807, 0.6647], ["O", 0.0954, 0.4408, 0.734], ["B", 0.2459, 0.3724, 0.8877], ["O", 0.9295, 0.7283, 0.945], ["N", 0.3631, 0.2331, 0.6112], ["O", 0.6758, 0.8231, 0.9651], ["O", 0.5861, 0.2402, 0.7998], ["B", 0.5225, 0.009, 0.6315], ["O", 0.9674, 0.4372, 0.7929], ["B", 0.0626, 0.5678, 0.8025]]}, "definitions": "The barrier for holes is the channel's valence edge less the insulator's, and that for electrons is the insulator's conduction edge less the channel's. By our own rule, the glass's valence edge passes over one filled level for every 20 anions, which in oxides usually puts it 0.2 to 0.7 eV under the highest, and with nitrogen can put it further. Its conduction edge passes over up to as many empty levels that are spread over fewer than ten atoms.", "run_times": ["r²SCAN and HSE06 on the channel's crystal (4 atoms): 11 s on 16 vCPUs (Intel Xeon).", "melt, quench and vibrations of the glass with PET-MAD, 6 runs (136 atoms): 3,403 to 3,578 s each on 4 vCPUs (AMD EPYC).", "r²SCAN relaxation of the glass in the DFT code, 6 runs (136 atoms): 225 to 454 s each on 16 vCPUs (AMD EPYC).", "levels of the glass in the DFT code, once with HSE06 and twice with dielectric-dependent PBE0, 6 runs (136 atoms): 219 to 426 s each on 16 vCPUs (AMD EPYC, Intel Xeon).", "melt and quench of the insulator on the channel with PET-MAD, 10 runs (321 atoms): 818 to 4,338 s each on 16 vCPUs (AMD EPYC, Intel Xeon).", "r²SCAN relaxation of the stack in the DFT code, 10 runs (411 atoms): 404 to 1,639 s each on 16 vCPUs (AMD EPYC, Intel Xeon)."]}